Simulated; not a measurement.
{"formula": "TbAgSe2", "space_group": "I4_1md", "property": "electric field gradients and quadrupole couplings", "method": {"name": "r²SCAN", "program": "our DFT code", "known_error": "In our tests on 74 crystals, 83 quadrupole couplings of various elements lay typically 10% from the measured ones, and within 25% four times in five, though small ones can be far off."}, "notes": ["The gradients are for atoms at rest. Vzz is the tensor's principal value of largest size. A site's number counts its element's sites in the structure's order.", "The remaining notes are on the crystal's structure and ground state.", "Tb is calculated as trivalent, with its 4f electrons held in the core, so their moment and levels are left out. Its PAW file is pslibrary's, regenerated with an added f projector that was set by agreement with VASP.", "r²SCAN puts Cu's and Ag's filled d levels too high, so such a compound's gap is typically 0.6 to 1.1 eV too narrow, and can close."], "caution": "Some of these results are doubtful; see the notes after them.", "values": {"sites": {"Ag": {"Vzz_1e21_V_per_m2": 3.51, "asymmetry": 0.34, "Vzz_axis": "along c (towards a neighbouring Se)"}, "Tb": {"Vzz_1e21_V_per_m2": null}, "Se1": {"Vzz_1e21_V_per_m2": -7.26, "asymmetry": 0.82}, "Se2": {"Vzz_1e21_V_per_m2": 7.74, "asymmetry": 0.1}}}, "structure": {"cell": {"a": 5.677, "c": 12.34}, "sites": [["Ag", "4a", 0, 0, 0], ["Tb", "4a", 0, 0, 0.4642], ["Se", "4a", 0, 0, 0.2293], ["Se", "4a", 0, 0, 0.6956]], "relaxed_in": "r²SCAN", "starting_structure": "a calculated one from the Materials Project"}, "ground_state": {"method": "r²SCAN", "program": "our DFT code", "energy_above_hull_meV_per_atom": 39, "magnetic_order_without_4f_moments": "none"}, "notes_on_the_results": {"notes": ["In 10²¹ V/m², Vzz comes out as −1.77 (asymmetry 0.83) at Tb. That isn't given as a value, since the 4f electrons are frozen as a round shell, which leaves out their own gradient.", "By Löwdin's projections, Ag's d orbitals hold 9.93 electrons, and dxy + dx²−y² − (dxz + dyz)/2 − dz² is −0.01, with z along the axis of Vzz. These counts move charge from anions to cations, so they compare only between sites with like neighbours, and to about 0.03 electron. A positive imbalance makes Vzz more positive, but uneven p orbitals, which aren't counted, often outweigh it.", "Where the asymmetry is near 1, Vzz's sign and axis say little.", "The remaining notes are on the crystal's structure and ground state.", "The crystal's relaxation moved far from the starting structure.", "The crystal lies 39 meV per atom above another structure of this formula, one built by analogy with a form of TbAgTe₂, in space group P-42_1m."]}, "run_times": {"this_property": ["Our DFT code, r²SCAN single point with electric field gradients (8 atoms, 200 k-points): 15 s on 4 vCPUs (AMD EPYC).", "Our DFT code, r²SCAN single point (8 atoms, 200 k-points): 22 s on 4 vCPUs (AMD EPYC).", "Together these used 2.5 vCPU-minutes."]}}